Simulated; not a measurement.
{"formula": "Sn5AsTe4", "space_group": "I4", "property": "plasma frequency and Fermi velocity", "method": {"name": "r²SCAN+rVV10", "program": "The DFT code and BoltzTraP2 26.3.1", "known_error": "In our tests on 28 metals, its plasma frequencies missed the measured ones by 13% in the median and were mostly too high, most of all in the magnets Fe and FeSn, at 1.7 and 2.6 times the measured."}, "notes": ["BoltzTraP2 interpolated the bands from 5764 irreducible k-points. The sums over the Fermi surface are at 300 K, without spin–orbit coupling. The plasma frequency is Drude's, unscreened. All electrons are taken to have one mean free path λ, which isn't calculated. Correlations that make electrons heavier are left out."], "structure": {"cell": {"a": 9.792, "c": 6.248}, "sites": [["Sn", "2a", 0, 0, 0], ["Sn", "8c", 0.0955, 0.2787, 0.4648], ["As", "2a", 0, 0, 0.4471], ["Te", "8c", 0.0956, 0.3016, 0.9515]], "relaxed_in": "r²SCAN+rVV10", "starting_structure": "a calculated one from the Alexandria database"}, "values": {"plasma_frequency_eV": 4.06, "rms_fermi_velocity_1e5_m_per_s": 7.32, "resistivity_times_mean_free_path_1e-16_ohm_m2": 23.6, "lowest_plasma_frequency_eV": 3.44, "highest_plasma_frequency_eV": 4.34, "resistivity_times_mean_free_path_along_best_axis_1e-16_ohm_m2": 20.8, "resistivity_times_mean_free_path_along_worst_axis_1e-16_ohm_m2": 32.0}, "ground_state": {"method": "r²SCAN+rVV10", "program": "dft", "energy_above_hull_meV_per_atom": 26, "magnetic_order": "none"}, "notes_on_the_results": {"notes": ["The plasma frequency is 4.34 eV in the ab plane and 3.44 along c, with a root mean square of 4.06. On their own k-mesh, these sums have 0.35 states per eV and atom at the Fermi level.", "The resistivity times λ is 20.8 × 10⁻¹⁶ Ω m² in the ab plane and 32.0 along c, with a harmonic mean of 23.6."]}, "run_times": {"this_property": ["r²SCAN+rVV10 single point with band energies, 13 runs (10 atoms, 160 k-points): from 10 s (bands at 42 k-points) to 3.7 min (bands at 1,922 k-points) on 16 vCPUs (Intel Xeon), summing to 18 min.", "BoltzTraP2, band interpolation and Boltzmann transport, 5 runs (10 atoms, 5 bands): from 8 s (741 irreducible k-points) to 21 s (1,998 irreducible k-points) on 4 vCPUs (Intel Xeon), summing to 58 s.", "BoltzTraP2, band interpolation and Boltzmann transport (10 atoms, 5 bands, 5,764 irreducible k-points): 1.8 min on 32 vCPUs (AMD EPYC).", "Together these used 5.9 vCPU-hours."]}}